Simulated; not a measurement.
{"formula": "Y2Ru3Ir", "space_group": "R-3m", "property": "relaxed structure and formation energy", "method": {"name": "r²SCAN", "program": "dft", "known_error": "On alloys and other crystals with few anions or none in our tests, it missed measured formation enthalpies by 0.05 eV per atom and volumes by 1.5% on average. Its competing phases and elements may have used any of our builds. Put on one zero, their energies agreed within 0.13 meV per atom in nine of ten, but about one magnetic run in fifty ended in another state."}, "notes": ["A learned potential took the relaxation's first steps, and DFT finished it. No distortion of lower symmetry was looked for, except any that an order of spins or orbitals brings, so the crystal may be unstable against one.", "The values with spin–orbit coupling rest on a further run, with no atom moved and the spins started along c. All the others leave it out.", "The hull is built from a list of measured and predicted phases of these elements, in the same method. Most of those were relaxed by a learned potential and then loosely by DFT, which in a few left the potential's cell as it was.", "In our tests the cohesive energies of 22 transition metals missed by 0.4 eV per atom on average, and a compound carries its elements' errors in proportion.", "The states at the Fermi level are averaged over about 0.1 eV.", "The formation energy is relative to hcp Y (ferromagnetic in r²SCAN, unlike the real metal; the moments lower that metal by about 40 meV per Y atom), hcp Ru and fcc Ir."], "caution": "Some of these results are doubtful; see the notes after them.", "structure": {"cell": {"a": 5.242, "c": 13.384}, "sites": [["Y", "6c", 0, 0, 0.3768], ["Ru", "9d", 0.5, 0, 0.5], ["Ir", "3a", 0, 0, 0]], "relaxed_in": "r²SCAN", "before_relaxation": {"source": "a calculated one from the Alexandria database", "space_group": "R-3m", "cell": {"a": 5.285, "c": 13.414}, "sites": [["Y", "6c", 0, 0, 0.3766], ["Ru", "9d", 0.5, 0, 0.5], ["Ir", "3a", 0, 0, 0]]}}, "values": {"formation_energy_eV_per_atom": -0.457, "energy_above_hull_meV_per_atom": 22, "cohesive_energy_eV_per_atom": 6.17, "band_gap_eV": 0.0, "states_at_fermi_level_per_eV_per_atom": 0.77, "unenhanced_sommerfeld_coefficient_mJ_per_K2_per_mol_of_atoms": 1.82, "density_g_per_cm3": 10.53, "volume_Å3_per_atom": 17.69, "magnetic_order": "antiferromagnetic", "kind_of_order_is_decided_in_this_method": false, "net_moment_μB_per_formula_unit": 0.0, "formation_energy_with_spin_orbit_eV_per_atom": -0.46, "band_gap_with_spin_orbit_eV": 0.0, "states_at_fermi_level_with_spin_orbit_per_eV_per_atom": 0.82, "dimensions_of_bonding": 3, "is_polar": false, "nearest_neighbours_Å": {"Ru–Ru": 2.62, "Ru–Ir": 2.7, "Y–Ir": 3.08}, "neighbours": {"Y": "3 Ir at 3.08 Å, 9 Ru (6 at 3.10 and 3 at 3.19 Å) and 4 Y (3 at 3.24 and 1 at 3.30 Å)", "Ru": "4 Ru at 2.62 Å, 2 Ir at 2.70 Å and 6 Y (4 at 3.10 and 2 at 3.19 Å) [icosahedron]", "Ir": "6 Ru at 2.70 Å and 6 Y at 3.08 Å [icosahedron]"}, "lowest_mixture_of_other_formulas": [{"formula": "YRu2", "space_group": "P6_3/mmc", "share_of_atoms": 0.5, "formation_energy_eV_per_atom": -0.314, "structure_is_from": "the Materials Project"}, {"formula": "YRuIr", "space_group": "Imma", "share_of_atoms": 0.5, "formation_energy_eV_per_atom": -0.605, "structure_is_from": "Alexandria"}], "energy_above_that_mixture_meV_per_atom": 3}, "notes_on_the_results": {"notes": ["The crystal lies 22 meV per atom above another structure of this formula, one built by analogy with a form of Y₂IrAl₃, in space group P6_3/mmc. That structure has a formation energy of −0.479 eV per atom and 17.6 Å³ per atom, and is listed with 12 atoms in its primitive cell. On its own mesh of k-points, that structure's gap is zero in r²SCAN.", "The relaxed crystal is itself among the listed phases, one from Alexandria.", "The magnetic order is undecided, since the lowest states are too close to rank with confidence. Only some starts reach its moments, and DFT often gives such a metal moments that the real one lacks, so this one's may not be real."]}, "run_times": {"relaxation_and_ground_state": ["The learned potential PET-MAD, first guess at the structure, which DFT may not use (6 atoms): 9 s on 4 vCPUs (Intel Xeon).", "r²SCAN single point, 10 runs: from 10 s (6 atoms, 7×7×7 k-mesh, light settings) to 44 s (12 atoms, 200 k-points, spin-polarised, light settings) on 4 vCPUs (Intel Xeon), summing to 3.4 min.", "r²SCAN single point, 4 runs (12 atoms, spin-polarised): from 16 s to 38 s (both of those: 216 k-points, light settings) on 16 vCPUs, summing to 1.7 min.", "r²SCAN relaxation (6 atoms, 7×7×7 k-mesh, 5 steps): 18 s on 4 vCPUs (Intel Xeon).", "r²SCAN relaxation, 2 runs: 14 s (6 atoms, 1,024 k-points, 5 steps) and 19 s (12 atoms, 512 k-points, spin-polarised, 4 steps) on 16 vCPUs.", "r²SCAN single point with band energies (12 atoms, 512 k-points, bands at 150 k-points, spin-polarised): 18 s on 16 vCPUs (AMD EPYC).", "r²SCAN single point with density of states (12 atoms, 108 k-points, 864-point k-mesh for the density of states, spin-polarised): 24 s on 16 vCPUs (Intel Xeon).", "r²SCAN+SOC single point with density of states (12 atoms, 108 k-points, 864-point k-mesh for the density of states): 32 s on 16 vCPUs (AMD EPYC).", "Together these used 71 vCPU-minutes."]}}